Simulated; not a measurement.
{"formula": "MgMnRh4Ga2", "space_group": "P4/mmm", "property": "surface energy and work function", "of": {"face": "(0 0 1)", "termination": "half a plane of MgGa, with 2 Rh at 1.53 Å beneath it as cut"}, "method": {"name": "r²SCAN on a slab", "program": "dft", "known_error": "In our r²SCAN tests on four faces of Fe and Ni, work functions were 0.25 to 1.0 eV too low, and Fe's mean surface energy matched measurement; other magnets' are untested."}, "notes": ["The slab was started in the crystal's magnetic order, and no other was tried at the face.", "The surface stress is rough: in our test on one face of a metal, it went from 0.8 to 1.9 N/m with the mesh and the thickness.", "The moments are sizes, for each element's outermost atoms, however deep those lie. Each is within a sphere whose radius is about 0.4 of its atom's shortest bond, so a change in that bond at the face changes the value by that alone.", "The cut leaves half of one plane on each side, and a face that ends in a whole plane can have very different values.", "The slab is bare and stoichiometric. A learned potential (PET-OMat) chose its cut and starting positions, from which r²SCAN relaxed it. A reconstruction may have been missed, and no other thickness was tried.", "The remaining notes are on the crystal's structure and ground state.", "r²SCAN can give a metal moments that are too large, or that the real one lacks, and can choose the wrong order."], "structure": {"cell": {"a": 4.267, "c": 6.04}, "sites": [["Mg", "1a", 0, 0, 0], ["Mn", "1d", 0.5, 0.5, 0.5], ["Rh", "4i", 0, 0.5, 0.2538], ["Ga", "1b", 0, 0, 0.5], ["Ga", "1c", 0.5, 0.5, 0]], "relaxed_in": "r²SCAN", "starting_structure": "a calculated one from the Open Quantum Materials Database", "slab": {"atoms": 32, "thickness_A": 12.1, "surface_cell": {"a": 4.26, "b": 8.54, "gamma": 90.0}}}, "values": {"surface_energy_J_per_m2": 2.2, "work_function_eV": 3.63, "tensile_surface_stress_averaged_over_directions_N_per_m": 2.2, "outer_atoms_move_out_from_slab_middle_A": {"Ga": -0.27, "Mg": 0.0}, "moment_within_spheres_of_topmost_atoms_μB": {"Mn": 3.73}, "their_moment_within_spheres_in_the_crystal_μB": {"Mn": 3.83}}, "ground_state": {"method": "r²SCAN", "program": "dft", "energy_above_hull_meV_per_atom": 0, "magnetic_order": "antiferromagnetic"}, "notes_on_the_results": {"notes": ["The cut breaks 22.0 Mg–Rh (2.63 Å), 22.0 Rh–Ga (2.62 to 2.63 Å), 16.5 Mg–Ga (3.02 Å), 11.0 Rh–Rh (3.06 to 3.07 Å) and 5.5 Mn–Ga (3.02 Å) bonds per nm², for the two new faces together.", "Another cut of this face gives 2.17 J/m², as the mean of its two sides."]}, "run_times": {"this_property": ["The learned potential PET-OMat, first guess at the structure, which DFT may not use (16 atoms): 11 s on 4 vCPUs (Intel Xeon).", "The learned potential PET-OMat, screening and relaxations of candidate slabs, 3 runs (at most 96 atoms): from 33 s (1 face) to 3.3 min (11 faces) on 16 vCPUs (AMD EPYC), summing to 4.8 min.", "r²SCAN relaxation in a fixed cell, 6 runs (spin-polarised, cell with vacuum): from 48 s (32 atoms, 45 k-points, 4 steps) to 11 min (64 atoms, 25 k-points, 5 steps) on 16 vCPUs, summing to 23 min.", "r²SCAN single point, 10 runs (spin-polarised): from 34 s (16 atoms, 1,024 k-points) to 8.7 min (64 atoms, 56 k-points, cell with vacuum) on 16 vCPUs, summing to 30 min.", "Together these used 15 vCPU-hours.", "These runs were for 6 cuts of its faces together."]}}